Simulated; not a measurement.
{"formula": "KYCl4", "space_group": "P2/c", "property": "relaxed structure and formation energy", "method": {"name": "r²SCAN+rVV10", "program": "dft"}, "notes": ["The hull is built from a list of measured and predicted phases of these elements, in the same method. Most of those were relaxed by a learned potential and then loosely by DFT, which in a few left the potential's cell as it was.", "In our tests the cohesive energies of 22 transition metals missed by 0.4 eV per atom on average, and a compound carries its elements' errors in proportion.", "A label such as Cl1 counts that element's sites, in the structure's order.", "The formation energy is relative to bcc K, hcp Y (ferromagnetic in r²SCAN+rVV10, unlike the real metal; the moments lower that metal by about 40 meV per Y atom) and Cl₂ molecules.", "The gap of a halide in r²SCAN+rVV10 is typically 25 to 35% too narrow, by our tests."], "caution": "Some of these results are doubtful; see the notes after them.", "structure": {"cell": {"a": 7.017, "b": 7.224, "c": 7.06, "beta": 98.89}, "sites": [["K", "2e", 0, 0.2224, 0.25], ["Y", "2f", 0.5, 0.6726, 0.25], ["Cl", "4g", 0.2602, 0.0847, 0.6063], ["Cl", "4g", 0.2761, 0.427, 0.009]], "relaxed_in": "r²SCAN+rVV10", "before_relaxation": {"source": "a calculated one, made by putting other elements into a structure from the Materials Project or the Crystallography Open Database and relaxing it with the learned potential PET-OMat", "space_group": "P2/c", "cell": {"a": 6.983, "b": 8.208, "c": 7.065, "beta": 93.2}, "sites": [["K", "2e", 0, 0.1626, 0.25], ["Y", "2f", 0.5, 0.6466, 0.25], ["Cl", "4g", 0.2555, 0.1431, 0.6233], ["Cl", "4g", 0.2959, 0.4049, 0.0573]]}}, "values": {"formation_energy_eV_per_atom": -2.57, "energy_above_hull_meV_per_atom": 47, "cohesive_energy_eV_per_atom": 4.32, "band_gap_eV": 5.26, "gap_is_direct": false, "least_direct_gap_eV": 5.36, "density_g_per_cm3": 2.53, "volume_Å3_per_atom": 29.47, "magnetic_order": "none", "dimensions_of_bonding": 3, "is_polar": false, "nearest_neighbours_Å": {"Y–Cl": 2.53, "K–Cl": 3.04}, "neighbours": {"K": "8 Cl (2 at 3.04, 4 at 3.14 and 2 at 3.52 Å)", "Y": "6 Cl (2 at 2.53, 2 at 2.69 and 2 at 2.77 Å)", "Cl1": "1 Y at 2.53 Å and 2 K at 3.04 and 3.14 Å", "Cl2": "2 Y at 2.69 and 2.77 Å (105° apart) and 2 K at 3.14 and 3.52 Å"}, "lowest_mixture_of_other_formulas": [{"formula": "KY2Cl7", "space_group": "P2_1/c", "share_of_atoms": 0.556, "formation_energy_eV_per_atom": -2.654, "structure_is_from": "the Materials Project"}, {"formula": "K2YCl5", "space_group": "Pnma", "share_of_atoms": 0.444, "formation_energy_eV_per_atom": -2.572, "structure_is_from": "the Materials Project"}], "energy_above_that_mixture_meV_per_atom": 47}, "notes_on_the_results": {"notes": ["DFT reaches this structure both by itself and after a learned potential has taken the relaxation's first steps. No distortion of lower symmetry was looked for, except any that an order of spins or orbitals brings, so the crystal may be unstable against one.", "The crystal's relaxation moved far from the starting structure.", "Through its 6 Cl, Y shares edges with 2 Y. That count leaves out K.", "Another structure of this formula, one built by analogy with a form of NaYCl₄, in space group P-1, lies 31 meV per atom below the crystal. That structure has a formation energy of −2.601 eV per atom and 26.8 Å³ per atom, and is listed with 12 atoms in its primitive cell. On its own mesh of k-points, that structure's gap is 5.0 eV in r²SCAN+rVV10.", "No moments survive from a start with parallel spins.", "The band gap is indirect, from Γ to the zone-boundary point k = (0, 0.5, 0). The least direct gap lies at the zone-boundary point k = (0, 0.5, 0). Here k is in the reciprocal axes of the conventional cell."], "on_the_method": {"known_error": "On compounds with a large volume per atom in our tests, it missed measured formation enthalpies by 0.06 eV per atom and volumes by 1.7% on average. Its competing phases and elements may have used any of our builds. Put on one zero, their energies agreed within 0.13 meV per atom in nine of ten, but about one magnetic run in fifty ended in another state."}}, "run_times": {"relaxation_and_ground_state": ["r²SCAN+rVV10 single point (12 atoms, 36 k-points, spin-polarised): 22 s on 4 vCPUs (Intel Xeon).", "r²SCAN+rVV10 single point, 2 runs (12 atoms): 5 s (120 k-points) and 8 s (36 k-points, spin-polarised) on 16 vCPUs.", "r²SCAN+rVV10 relaxation, 3 runs (12 atoms): from 4 s (3×3×3 k-mesh, 2 steps) to 13 s (36 k-points, 9 steps) on 16 vCPUs, summing to 27 s.", "r²SCAN+rVV10 relaxation (12 atoms, 16 k-points, 8 steps): 23 s on 4 vCPUs (Intel Xeon).", "r²SCAN+rVV10 single point with band energies, 2 runs (12 atoms, 36 k-points): 7 s (bands at 89 k-points) and 7 s (bands at 30 k-points) on 16 vCPUs.", "Together these used 17 vCPU-minutes."]}}